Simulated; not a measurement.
{"formula": "LaRh3BP", "space_group": "Cmcm", "property": "Bader charges", "method": {"name": "r²SCAN, with Bader's analysis of the density", "program": "our DFT code", "known_error": "In our tests on over 100 crystals, our DFT code's and VASP's mean charges of an element differed by 0.01 e in the median, and by about 0.3 e at most, in perchlorates, where our DFT code's match a calculation with all the electrons."}, "notes": ["Sites are numbered by element in the order of the structure's list, and are given only where an element's atoms differ by 0.05 e or more.", "A Bader charge is not an oxidation state: in a salt it's usually smaller, and in an alloy it also counts how the atoms share the space.", "Our own script averages the atoms' charges, and gives any maximum of the density on a bond between two like atoms of a non-metal or metalloid to those atoms.", "Electrons between the atoms, as in an electride, count as an atom's unless the density has a maximum there."], "values": {"mean_charges_e": {"La": 1.6, "Rh": -0.46, "B": 0.09, "P": -0.32}, "charges_of_unlike_sites_e": {"Rh1": -0.79, "Rh2": -0.3}, "mean_basin_volumes_Å3": {"La": 20.5, "Rh": 18.1, "B": 7.4, "P": 15.7}}, "structure": {"cell": {"a": 5.68, "b": 12.035, "c": 5.729}, "sites": [["La", "4c", 0, 0.241, 0.25], ["Rh", "4c", 0, 0.7025, 0.25], ["Rh", "8e", 0.2476, 0, 0], ["B", "4c", 0, 0.5309, 0.25], ["P", "4c", 0, 0.8915, 0.25]], "relaxed_in": "r²SCAN", "starting_structure": "a calculated one from the Alexandria database"}, "ground_state": {"method": "r²SCAN", "program": "our DFT code", "energy_above_hull_meV_per_atom": 79, "magnetic_order": "none"}, "run_times": {"this_property": ["Our DFT code, r²SCAN single point with Bader charges (12 atoms, 480 k-points): 25 s on 16 vCPUs (Intel Xeon)."]}}